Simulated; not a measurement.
{"formula": "K2Ni2USe4", "space_group": "P-1", "property": "plasma frequency and Fermi velocity", "method": {"name": "r²SCAN", "program": "The DFT code and BoltzTraP2 26.3.1", "known_error": "In our tests on 28 metals, its plasma frequencies missed the measured ones by 13% in the median and were mostly too high, most of all in the magnets Fe and FeSn, at 1.7 and 2.6 times the measured."}, "notes": ["BoltzTraP2 interpolated the bands from 1382 irreducible k-points. The sums over the Fermi surface are at 300 K, without spin–orbit coupling. The plasma frequency is Drude's, unscreened. All electrons are taken to have one mean free path λ, which isn't calculated. Correlations that make electrons heavier are left out.", "In reality an actinide's 5f bands are much changed by spin–orbit coupling and by correlation, which are left out, so these figures are only a rough guide wherever those bands reach the Fermi level.", "These are the figures of the magnetic order that is given, and can change much with that order.", "The remaining notes are on the crystal's structure and ground state.", "A partly filled 5f shell has several states in r²SCAN, and a calculation can end in one that is up to 0.1 eV per atom above the lowest, with another gap and another ranking of the magnetic orders. In our tests, r²SCAN's volumes for metals with moments on uranium ran from 4% too small to 7% too large. An order of the 5f electrons can distort a crystal far more here than it really does: in our tests it strained a cubic one by 3.5%.", "DFT can miss strong correlation in the 5f bands of uranium, so the real states at the Fermi level may be quite different.", "r²SCAN can give a metal moments that are too large, or that the real one lacks, and can choose the wrong order."], "caution": "Some of these results are doubtful; see the notes after them.", "structure": {"cell": {"a": 4.021, "b": 7.655, "c": 7.924, "alpha": 109.25, "beta": 90.57, "gamma": 104.93}, "sites": [["K", "2i", 0.1377, 0.2675, 0.5592], ["Ni", "2i", 0.3442, 0.6207, 0.0079], ["U", "1a", 0, 0, 0], ["Se", "2i", 0.1832, 0.4037, 0.179], ["Se", "2i", 0.4761, 0.9467, 0.2332]], "relaxed_in": "r²SCAN", "starting_structure": "a calculated one from the Alexandria database"}, "values": {"plasma_frequency_eV": 1.21, "rms_fermi_velocity_1e5_m_per_s": 2.36, "resistivity_times_mean_free_path_1e-16_ohm_m2": 82.8, "lowest_plasma_frequency_eV": 0.1, "highest_plasma_frequency_eV": 1.7, "resistivity_times_mean_free_path_along_best_axis_1e-16_ohm_m2": 45.3, "resistivity_times_mean_free_path_along_worst_axis_1e-16_ohm_m2": null, "spin_polarisation_of_current_percent": 100}, "ground_state": {"method": "r²SCAN", "program": "dft", "energy_above_hull_meV_per_atom": 43, "magnetic_order": "ferrimagnetic"}, "notes_on_the_results": {"notes": ["The plasma frequency is 1.70 eV at 14° from a, 1.22 at 2° from [110] and 0.10 normal to the ab plane, with a root mean square of 1.21.", "The resistivity times λ is 45.3 × 10⁻¹⁶ Ω m² at 21° from a, 71.1 at 5° from [110] and 12000 normal to the ab plane, with a harmonic mean of 82.8. A product of over 999 isn't given as a value, since it is only rough, and the k-mesh's noise can make it far too low.", "The mean plasma frequency is 0.00 eV for the spin of the positive moments and 1.21 eV for the spin of the negative moments, which add in squares. In these sums the two spins have 0.00 and 0.25 states per eV and atom. With one relaxation time, the current's spin polarisation is 100%, in favour of the spin of the negative moments.", "A plasma frequency under 0.2 eV may be mostly the k-mesh's noise.", "The remaining notes are on the crystal's structure and ground state.", "The crystal's relaxation began in space group C2/m with 9 atoms in the primitive cell, and didn't keep that symmetry.", "The ground state's moments on uranium are the spins alone, without the orbital moments that spin–orbit coupling brings. The real moments on uranium, and their order, may be quite different, and in many such metals they vanish.", "Against the structure on which the magnetic orders were first compared, the lowest one's relaxation strains the crystal by up to 1.0% and shifts atoms by up to 0.14 Å."]}, "run_times": {"this_property": ["r²SCAN single point with band energies, 6 runs (9 atoms, 432 k-points, spin-polarised): from 57 s (bands at 691 k-points) to 2.9 min (bands at 320 k-points) on 16 vCPUs, summing to 12 min.", "BoltzTraP2, band interpolation and Boltzmann transport, 3 runs (9 atoms, 7 bands): from 3 s (182 irreducible k-points) to 10 s (1,382 irreducible k-points) on 4 vCPUs (AMD EPYC), summing to 16 s.", "Together these used 3.2 vCPU-hours."]}}